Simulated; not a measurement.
{"formula": "Au5Zn2", "space_group": "Ibam", "property": "plasma frequency and Fermi velocity", "method": {"name": "r²SCAN", "program": "The DFT code and BoltzTraP2 26.3.1", "known_error": "In our tests on 28 metals, its plasma frequencies missed the measured ones by 13% in the median and were mostly too high, most of all in the magnets Fe and FeSn, at 1.7 and 2.6 times the measured."}, "notes": ["BoltzTraP2 interpolated the bands from 2758 irreducible k-points. The sums over the Fermi surface are at 300 K, without spin–orbit coupling. The plasma frequency is Drude's, unscreened. All electrons are taken to have one mean free path λ, which isn't calculated. Correlations that make electrons heavier are left out."], "structure": {"cell": {"a": 6.806, "b": 12.554, "c": 5.515}, "sites": [["Au", "4a", 0, 0, 0.25], ["Au", "8g", 0, 0.2309, 0.25], ["Au", "8j", 0.1571, 0.4134, 0], ["Zn", "8j", 0.2269, 0.6223, 0]], "relaxed_in": "r²SCAN", "starting_structure": "a calculated one from the Alexandria database"}, "values": {"plasma_frequency_eV": 5.95, "rms_fermi_velocity_1e5_m_per_s": 9.64, "resistivity_times_mean_free_path_1e-16_ohm_m2": 14.4, "lowest_plasma_frequency_eV": 5.26, "highest_plasma_frequency_eV": 6.34, "resistivity_times_mean_free_path_along_best_axis_1e-16_ohm_m2": 13.2, "resistivity_times_mean_free_path_along_worst_axis_1e-16_ohm_m2": 17.4}, "ground_state": {"method": "r²SCAN", "program": "dft", "energy_above_hull_meV_per_atom": 19, "magnetic_order": "none"}, "notes_on_the_results": {"notes": ["The plasma frequency is 6.34 eV along a, 6.20 along b and 5.26 along c, with a root mean square of 5.95. On their own k-mesh, these sums have 0.25 states per eV and atom at the Fermi level.", "The resistivity times λ is 13.2 × 10⁻¹⁶ Ω m² along a, 13.3 along b and 17.4 along c, with a harmonic mean of 14.4."]}, "run_times": {"this_property": ["r²SCAN single point with band energies, 13 runs (14 atoms, 240 k-points): from 23 s (bands at 65 k-points) to 92 s (bands at 689 k-points) on 16 vCPUs (Intel Xeon), summing to 12 min.", "BoltzTraP2, band interpolation and Boltzmann transport, 5 runs (14 atoms): from 16 s (5 bands, 392 irreducible k-points) to 77 s (6 bands, 2,758 irreducible k-points) on 4 vCPUs (AMD EPYC), summing to 2.8 min.", "Together these used 3.5 vCPU-hours."]}}